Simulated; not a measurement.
{"formula": "Au2S", "space_group": "Cmcm", "property": "effective masses", "method": {"name": "r²SCAN without spin–orbit coupling or phonons, as the bare bands' conductivity masses, averaged over each edge's carriers at 300 K", "program": "The DFT code and BoltzTraP2 26.3.1"}, "notes": ["A carrier's mass is the harmonic mean over directions.", "The distance to the next band is the least at one k-point, among the states within 0.1 eV of the edge.", "Spin–orbit coupling on its heavy atoms can change the masses markedly.", "Coordinates of k are in the reciprocal axes of the conventional cell."], "caution": "Some of these results are doubtful; see the notes after them.", "values": {"electron_mass_mₑ": 0.23, "electron_masses_by_direction_mₑ": {"along a": 0.1, "along c": 0.44, "along b": 0.75}, "electron_density_of_states_mass_mₑ": 0.45, "effective_density_of_conduction_states_at_300_K_per_cm3": 7.6e+18, "conduction_bottom_at": "near k = (0, 0.12, 0)", "distance_to_the_next_conduction_band_eV": 0.62, "hole_mass_mₑ": 0.74, "hole_masses_by_direction_mₑ": {"along a": 0.39, "along b": 0.84, "along c": 3.1}, "hole_density_of_states_mass_mₑ": 2.1, "effective_density_of_valence_states_at_300_K_per_cm3": 7.6e+19, "valence_top_at": "near k = (0.14, 0, 0)", "distance_to_the_next_valence_band_eV": 0.69}, "structure": {"cell": {"a": 4.496, "b": 8.749, "c": 7.28}, "sites": [["Au", "4a", 0, 0, 0], ["Au", "4c", 0, 0.2606, 0.25], ["S", "4c", 0, 0.8361, 0.25]], "relaxed_in": "r²SCAN", "starting_structure": "a calculated one from the Alexandria database"}, "ground_state": {"method": "r²SCAN", "program": "dft", "energy_above_hull_meV_per_atom": 78, "magnetic_order": "none"}, "notes_on_the_results": {"notes": ["The gap of these bands, 0.46 eV, is well under HSE06's with spin–orbit coupling, 0.87, so a light band's mass is probably too light.", "The remaining notes are on the crystal's structure and ground state.", "The crystal lies 78 meV per atom above another structure of this formula, a measured one (COD 1510461) in space group Pn-3m.", "In r²SCAN, a gap as narrow as this crystal's is often half the real one, or less."], "on_the_method": {"known_error": "These bands' gap is far from HSE06's, which our tests don't cover, and a light band's mass can then be off by a factor of two or more."}}, "run_times": {"this_property": ["r²SCAN single point with band energies, 4 runs (6 atoms, 180 k-points): from 11 s (bands at 173 k-points) to 16 s (bands at 210 k-points) on 4 vCPUs (AMD EPYC), summing to 53 s.", "r²SCAN single point with band energies, 2 runs (6 atoms, 180 k-points, bands at 320 k-points): 7 to 9 s each on 16 vCPUs (AMD EPYC).", "BoltzTraP2, band interpolation and Boltzmann transport (6 atoms, 3 bands, 662 irreducible k-points): 56 s on 4 vCPUs (Intel Xeon).", "Together these used 12 vCPU-minutes."]}}